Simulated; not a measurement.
{"step": "Rh(C2H4)2(acac)* → Rh(C2H4)(acac)* + C2H4*", "covered_by": "H*, 20 in the cell, or 11.2 a nm²", "abbreviations": {"acac": "acetylacetonate, C5H7O2"}, "face": "Rh(211)", "about": "Part of a network of reactions for the thermal atomic layer deposition of Rh on itself. The slab was cut from the crystal at rev-vdW-DF2's lattice (a = 3.811 Å), and is 8.4 Å thick, with its lowest 50% of atoms held. It has (111) terraces three atoms wide, between (100) steps. In rev-vdW-DF2's tests of this slab with Cl, CO and an adatom, a finer k-mesh than the energies' moved an energy of adsorption by up to 0.02 eV (1.3%), a wider cell (where the site was the same) by 0.006 eV (0.4%), and more held layers by 0.03 eV (1.7%), where the percentages are of those energies' mean size. The clean slab has no moment in rev-vdW-DF2, but r²SCAN+rVV10 has a magnetic state that is 2 meV an atom lower, which isn't used.", "method": "Plane-wave PAW DFT in our DFT code. rev-vdW-DF2 made the structures and vibrations, from starts that learned potentials proposed, and r²SCAN+rVV10, optB88-vdW and RPBE are single points on those structures. optB88-vdW is close kin to rev-vdW-DF2, so their agreement shows little. RPBE has no dispersion, so it binds large fragments too weakly, to the slab and to each other. A star marks what is adsorbed. Energies are electronic, with no zero-point energy unless they say so. PET-MAD ran with D3 dispersion. The slab is Rh120, with its lowest 60 atoms held, in a cell of 1.78 nm² by 25 Å, with a dipole correction. Its k-mesh is 2×2 shifted for structures and 2×2 shifted for energies, which are extrapolated from a Gaussian smearing of 0.2 eV. Each energy had a search for lower electronic states. rev-vdW-DF2's also tested for a magnet, and the other methods have spin only where it found one. In a bond or a structure the slab's atoms are marked (s) and the layer's (l), and z is from the slab's highest atom under the layer alone. Atoms count as bonded within 1.22 times the sum of their covalent radii plus 0.1 Å, and hollows of different stacking aren't told apart. Wavenumbers are with the slab held still, so by the reduced mass the stretch of a bond to one of its atoms is too low, by up to about half where that atom is much the lighter. The layer is held still too, so the stretch of a heavy atom's bond to one of its light atoms can be several times too low. The layer's copies are spectators, and whatever the equation names is added to them. Every structure has that same count, which stay whole on the slab but are arranged anew, and its energy is taken against the layer alone, as its own search arranged it, which needn't be the lowest way. What is added can squeeze the spectators into the rest of a small cell, which can cost more than on a wide face at this coverage. Only a metal atom that is added, bare or in a complex, may bond to spectators, and not if one of its ligands is their like. Any other bond to one counts as another species, and so as another step. Whether such a layer would form, or last at a process's temperature, isn't tested here. Each reactant and product is at its lowest found, in a cell of its own with the whole layer. But Rh(C2H4)2(acac)* was sought by landing the free molecule, so a lower form may lie behind a barrier. A path may pass through such a form, and the values still count from the given one.", "the_layer_alone_in_rev-vdW-DF2": {"copies_by_their_bonds": {"H to 2 Rh": 10, "H to 3 Rh": 10}}, "search": "The learned potential PET-MAD began 32 scans, tried tops in 128 further arrangements of the spectators, and refined the lowest. DFT tried 3 of its lowest paths, and a lower one may exist. Moves between sites, of the spectators too, are taken to be faster than the step.", "known_errors": ["Against 15 barriers of small molecules on Ru, Rh, Ir and NiAl, derived from measurements (three are those of functionals that match molecular beams, one of them RPBE), the mean absolute error was 0.41 eV (46% of the mean size) in rev-vdW-DF2, 0.50 (55%) in r²SCAN+rVV10, 0.35 (39%) in optB88-vdW and 0.16 (18%) in RPBE. On average rev-vdW-DF2 put the 7 from the gas 0.56 eV (77%) too low, the 5 splittings on the surface 0.29 eV (31%) too low and the 3 recombinations 0.28 eV (22%) too high. In rev-vdW-DF2, 29 differences between them of over 0.2 eV (0.87 on average) were 58% off, and 86% had the right sign. So rev-vdW-DF2 missed our pass mark (0.2 eV and 25%, with differences under 50% off and 85% right in sign). RPBE met it. Trends between faces are barely tested. No measured case had a halogen, a precursor or a large ligand, or was on Mo or a silicide.", "In all 26 whole reactions that were checked against tabulated enthalpies (of metal halides, carbonyls and RuO₄), all four methods put the way from the gaseous precursor to the film too far uphill, by a mean 1.6 to 1.9 eV a molecule (47% to 57% of the mean size). Their spread doesn't show this error, and how it's shared among the steps is unknown.", "That check is of clean faces. Among spectators only two values were checked, water's binding among O on Ru and CO's barrier to burning among O on Rh (with 0.44 of a layer, against the measured 0.5), and the mean absolute error was 0.18 eV (20% of the mean size) in rev-vdW-DF2, 0.33 (37%) in r²SCAN+rVV10, 0.18 (21%) in optB88-vdW and 0.27 (30%) in RPBE. These are too few for a pass.", "A lower arrangement may exist. A fragment that is no step's reactant has seldom had such a start.", "Of 161 random states and tops on covered faces, a search twice as long from another seed found one lower by over 0.1 eV for 29 (18%), by 1.12 eV at most, and only a higher one for 25. It found one for 1 of the 2 that had none.", "In 14 random cases with no spin in the narrower cells, VASP's r²SCAN+rVV10 gave the saddles' heights over their two ends within 0.008 eV of this program's on average (1.0% of their mean size), and 0.04 eV at worst."], "outcome": "The top is a saddle that was converged on DFT's forces, with a negative curvature along its mode. DFT relaxations from its two sides gave the structures before and after it. Those could stop at 0.05 eV/Å, so either may be a shelf and no true minimum. It's the highest point of a path of several stages, not all of which DFT followed. The reactants are still whole on both sides of this saddle, so it only changes how they're bound. A further search went on from there towards the products, and its top lies 0.19 eV lower in rev-vdW-DF2.", "top_above_the_reactants_eV": {"covered": {"rev-vdW-DF2": 0.18, "r²SCAN+rVV10": 0.22, "optB88-vdW": 0.19, "RPBE": 0.24, "range": "0.06 eV, 29% of their mean size (0.04 eV without RPBE)"}, "clean": {"r²SCAN+rVV10": 0.37, "optB88-vdW": 0.3, "RPBE": 0.38}}, "top_above_the_free_molecule_eV": {"covered": {"rev-vdW-DF2": -1.81, "r²SCAN+rVV10": -2.47, "optB88-vdW": -1.78, "RPBE": 0.94, "range": "3.41 eV, 195% of their mean size (0.69 eV without RPBE)", "signs": "differ, but only by RPBE's"}, "clean": {"r²SCAN+rVV10": -3.01, "optB88-vdW": -2.46, "RPBE": 0.35}}, "rise_of_the_top_from_the_clean_face_eV": {"r²SCAN+rVV10": 0.54, "optB88-vdW": 0.68, "RPBE": 0.6, "signs": "agree"}, "entrance": "PET-MAD pressed the molecule through the layer onto the slab and lifted it off in several ways, and DFT relaxed only the highest point of the lowest one or two, with the height of its centre held and springs that keep its bonds from stretching far, which can raise it. A point whose layer then moved by over 0.8 Å is passed over, so the easiest way in may be lower. It lay 2.9 Å from the slab, and at -0.83 eV against the free molecule in rev-vdW-DF2. So no clear barrier over the gas was seen, but the potential may hide one further in.", "rates": {"about": "By transition-state theory, at kT/h over the highest in free energy of the top and the two sides, with no tunnelling, diffusion or count of equivalent paths. Where two fragments meet, a constant is per site, and is to be multiplied by both coverages. The adsorbate's atoms vibrate harmonically on a rigid slab, with imaginary modes and those under 50 cm⁻¹ raised to that, which understates the entropy of what is loosely bound. They leave out the layer's own vibrations and the entropy of its arrangements. The products apart have no energy here, so no rise to them is counted.", "°C": [200, 300, 400], "forward": {"rev-vdW-DF2_zero_point_change_to_the_top_eV": -0.04, "rev-vdW-DF2_prefactor_over_the_top_at_300_°C_per_s": "6.1e+12", "log10_rate_constant_per_s": {"rev-vdW-DF2": [11.3, 11.6, 11.8], "r²SCAN+rVV10": [10.8, 11.2, 11.5], "optB88-vdW": [11.1, 11.4, 11.7], "RPBE": [10.6, 11.0, 11.3], "range": [0.7, 0.6, 0.5], "range_without_RPBE": [0.5, 0.4, 0.3]}}, "from_the_gas": {"about": "Of an ideal gas that is trapped at every collision, and then either leaves or takes this step, on 15 sites a nm². It assumes a free way to where the path begins, which may be a ready hole in the layer, so the real chance may be orders of magnitude lower.", "collisions_per_site_and_s_at_10_Pa": [5000.0, 4600.0, 4200.0], "log10_chance_per_collision_if_the_way_in_is_free": {"rev-vdW-DF2": [0.0, 0.0, 0.0], "r²SCAN+rVV10": [0.0, 0.0, 0.0], "optB88-vdW": [0.0, 0.0, 0.0], "RPBE": [-16.5, -14.8, -13.5], "range": [16.5, 14.8, 13.5], "range_without_RPBE": [0.0, 0.0, 0.0]}}}, "in_rev-vdW-DF2": {"apart": {"Rh(C2H4)2(acac)*": "Rh to 1 Rh; C to 1 Rh (×3); O to 1 Rh"}, "along_the_path": {"before": {"eV_against_the_top_on_the_structures_mesh": -0.18, "parting_Rh1–C11_Å": 2.16, "bonded": "Rh to 2 Rh; C to 1 Rh (×3); O to 1 Rh"}, "top": {"eV_against_the_top_on_the_structures_mesh": 0.0, "parting_Rh1–C11_Å": 2.13, "bonded": "Rh to 3 Rh; C to 1 Rh (×3); O to 1 Rh"}, "after": {"eV_against_the_top_on_the_structures_mesh": -0.38, "parting_Rh1–C11_Å": 2.12, "bonded": "Rh to 3 Rh; C to 1 Rh (×3); O to 1 Rh"}}, "at_the_top": {"bonds_to_the_slab_Å": {"Rh1–Rh(s)": [2.67, 2.89, 3.03], "C2–Rh(s)": [2.24], "C18–Rh(s)": [2.27], "O19–Rh(s)": [2.09], "C20–Rh(s)": [2.19]}, "own_bonds_Å": {"Rh1–C2": 2.39, "Rh1–C5": 2.09, "C2–C5": 1.43, "Rh1–C8": 2.17, "Rh1–C11": 2.13, "C8–C11": 1.41, "C14–C18": 1.51, "Rh1–O19": 2.23, "C18–O19": 1.34, "C18–C20": 1.44, "C20–C22": 1.44, "C22–C23": 1.5, "Rh1–O27": 2.09, "C22–O27": 1.28}, "bader_charge_e": -0.05, "bader_charges_e": {"Rh1": 0.62, "C2": -0.18, "C5": -0.06, "C8": -0.08, "C11": -0.09, "C14": 0.03, "C18": 0.55, "O19": -1.03, "C20": -0.11, "C22": 0.77, "C23": 0.01, "O27": -1.07}, "work_function_eV": {"the_layer_alone": 5.7, "with_it": 4.53}, "wavenumbers_cm-1": "112i 37 59 71 82 98 106 122 128 146 154 162 177 202 209 224 246 266 271 291 327 382 387 390 452 462 488 541 576 637 646 702 797 806 811 853 878 892 898 925 944 959 966 989 993 1001 1004 1133 1162 1183 1193 1202 1206 1271 1338 1350 1352 1374 1410 1412 1416 1420 1427 1442 1451 1481 2741 2920 2926 2996 2996 3000 3007 3034 3041 3042 3043 3048 3081 3085 3127", "to_the_nearest_spectators_Å": ["H17–H(l) 2.37", "H3–H(l) 2.39", "H13–H(l) 2.43"], "structure_Å": "Rh1 0.00 0.00 2.10; C2 2.12 -1.11 2.14; H3 2.36 -2.16 1.87; H4 2.90 -0.37 1.93; C5 1.38 -0.95 3.35; H6 0.98 -1.86 3.81; H7 1.68 -0.18 4.06; C8 -1.36 -0.76 3.61; H9 -0.86 -1.10 4.51; H10 -2.12 0.00 3.76; C11 -1.41 -1.56 2.44; H12 -0.92 -2.54 2.42; H13 -2.25 -1.46 1.75; C14 2.26 3.85 2.56; H15 2.04 4.93 2.50; H16 2.45 3.59 3.62; H17 3.18 3.64 2.00; C18 1.12 3.02 2.04; O19 1.42 1.71 1.93; C20 -0.23 3.49 2.15; H21 -0.36 4.50 2.55; C22 -1.43 2.70 2.17; C23 -2.72 3.39 2.52; H24 -3.57 2.86 2.08; H25 -2.72 4.44 2.20; H26 -2.83 3.36 3.62; O27 -1.52 1.43 2.02; Rh(s) -0.89 -0.54 -0.75; Rh(s) 0.98 1.24 -0.05; Rh(s) 1.44 -1.40 0.02; Rh(s) 0.37 3.83 0.06; H(l) 3.29 3.04 -0.30; H(l) 3.59 -3.33 0.18; H(l) -4.53 -1.29 0.94"}}, "notes": ["The two faces' tops are bound in unlike ways, so their difference includes a change of path.", "In RPBE the reactant lies above the free molecule at this structure, so barriers and rates from that state mean little there."], "run_times": ["a search for a fragment's layers with the learned potential PET-MAD (162 atoms): 3,652 s on 16 vCPUs (AMD EPYC).", "anneals by molecular dynamics, and relaxations with a learned potential, and not DFT (140 atoms): 106 s on one shared H100.", "relaxations with a learned potential, and not DFT (140 atoms): 1 s on one shared H100.", "rev-vdW-DF2 relaxation of a slab in our DFT code, 4 runs (140 atoms): 114 to 231 s each on 16 vCPUs (AMD EPYC).", "rev-vdW-DF2 single point on a slab in our DFT code, with a search for lower electronic states, 4 runs (140 to 167 atoms): 67 to 1,032 s each on 16 vCPUs (AMD EPYC, Intel Xeon).", "a search for a fragment's poses with the learned potential PET-MAD (147 atoms): 2,095 s on 16 vCPUs (AMD EPYC).", "a search for a step's saddles with the learned potential PET-MAD, 3 runs (147 to 167 atoms): 4,676 to 6,263 s each on 16 vCPUs (AMD EPYC, Intel Xeon).", "a search for a fragment's poses among spectators with the learned potential PET-MAD (167 atoms): 1,694 s on 16 vCPUs (Intel Xeon).", "rev-vdW-DF2 search for a saddle and its ends in our DFT code, with the learned potential PET-MAD choosing the steps, 2 runs (167 atoms): 3,824 to 4,061 s each on 16 vCPUs (AMD EPYC).", "r²SCAN+rVV10 single point on a slab in our DFT code, with a search for lower electronic states, 2 runs (140 to 167 atoms): 243 to 552 s each on 16 vCPUs (AMD EPYC, Intel Xeon).", "optB88-vdW single point on a slab in our DFT code, with a search for lower electronic states, 2 runs (140 to 167 atoms): 122 to 226 s each on 16 vCPUs (Intel Xeon).", "RPBE single point on a slab in our DFT code, with a search for lower electronic states, 2 runs (140 to 167 atoms): 112 to 242 s each on 16 vCPUs (AMD EPYC, Intel Xeon).", "rev-vdW-DF2 force constants of an adsorbate by finite differences in our DFT code, 5 runs (167 atoms): 2,129 to 3,462 s each on 16 vCPUs (Intel Xeon)."]}